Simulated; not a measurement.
{"formula": "LiSc2Cl6", "space_group": "R3", "property": "magnetic ground state among collinear orders", "method": {"name": "r²SCAN", "program": "dft", "known_error": "On insulators without a U in our tests, it told rightly whether a magnet has a net moment or is an antiferromagnet in 124 of 135, missed measured ordered moments by 0.4 μB on average, and gave an order to 9 of 22 that really have none. Its competing phases and elements may have used any of our builds. Put on one zero, their energies agreed within 0.13 meV per atom in nine of ten, but about one magnetic run in fifty ended in another state."}, "notes": ["The moments are spins alone, and a site's is that within a sphere whose radius is about 0.4 of its atom's shortest bond.", "A label such as Sc1 counts that element's sites, in the structure's order."], "caution": "Some of these results are doubtful; see the notes after them.", "values": {"magnetic_order": "ferromagnetic", "kind_of_order_is_decided_in_this_method": false, "net_moment_μB_per_formula_unit": 1.0, "magnetisation_T": 0.056, "site_moments_μB": {"Sc1": 0.31, "Sc2": 0.35}, "list_of_orders": [{"order": "spins opposed in 2/3 of the Sc1–Sc2 pairs at 4.66 Å", "energy_meV_per_magnetic_atom": -0.4}, {"order": "spins opposed in 5/6 of the Sc1–Sc2 pairs at 4.66 Å", "energy_meV_per_magnetic_atom": -0.4}, {"order": "spins opposed in all of the Sc1–Sc2 pairs at 4.66 Å", "energy_meV_per_magnetic_atom": -0.3}, {"order": "spins opposed in 1/3 of the Sc1–Sc2 pairs at 4.66 Å", "energy_meV_per_magnetic_atom": -0.3}, {"order": "parallel spins", "energy_meV_per_magnetic_atom": 0}]}, "structure": {"cell": {"a": 6.416, "c": 17.516}, "sites": [["Li", "3a", 0, 0, 0], ["Sc", "3a", 0, 0, 0.329], ["Sc", "3a", 0, 0, 0.5012], ["Cl", "9b", -0.0028, 0.3336, 0.2497], ["Cl", "9b", 0.0236, 0.6788, 0.081]], "relaxed_in": "r²SCAN", "starting_structure": "a calculated one from the Alexandria database"}, "ground_state": {"method": "r²SCAN", "program": "dft", "energy_above_hull_meV_per_atom": 0}, "notes_on_the_results": {"notes": ["By their coarse meshes of k-points, the list's energies can be several meV off.", "The lowest orders that were compared lie within 1 meV per magnetic atom of each other, so in this method the crystal would order only below about 10 K, if at all, unless other pairs of spins couple more strongly.", "The magnetic order is undecided, since the lowest states are too close to rank with confidence. One of them has opposed spins and no net moment, and the values are for another.", "No state is clearly lower than this one, of those found from ten collinear starts. The list's distances and energies, per Sc, are from rougher runs with fewer k-points, on the structure relaxed from parallel spins. With the full k-points, and relaxed only where that promised a gain, the best other state lies 0.3 meV per Sc lower. That is so slight that parallel spins are shown by convention. The gap depends on the order: in r²SCAN and on the same k-points, another state, with opposed spins and no net moment, has a gap that is 0.07 eV wider. In the rougher runs, an opposed order at −0.3 meV per Sc has a gap in r²SCAN that is 0.15 eV wider than parallel spins'. The list leaves out the state without moments, which lies at +136.", "Without a U, the gap in r²SCAN of a compound with moments on an open d shell can be several times too narrow."]}}